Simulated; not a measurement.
{"formula": "NbCo3", "space_group": "R-3m", "property": "magnetic ground state among collinear orders", "method": {"name": "r²SCAN", "program": "dft", "known_error": "On metals of V to Ni other than oxides and halides in our tests, it told rightly whether a magnet has a net moment or is an antiferromagnet in 82 of 96, made strong magnets' net moments 14% too large on average, and gave moments to 13 of 22 that have no magnetic order. Its competing phases and elements may have used any of our builds. Put on one zero, their energies agreed within 0.13 meV per atom in nine of ten, but about one magnetic run in fifty ended in another state."}, "notes": ["The moments are spins alone, and a site's is that within a sphere whose radius is about 0.4 of its atom's shortest bond.", "A label such as Nb1 counts that element's sites, in the structure's order.", "Moments that are too large can reverse the polarisation's sign, as they do in iron.", "r²SCAN puts the magnetic metals Cr, Fe and Co too low in energy beside many of their compounds, so one that has been made can seem unstable, most of all where that element is among its competing phases.", "In our tests r²SCAN made most magnetic metals' net moments too large, a few by over half. A weak moment can be several times too large, and even a large one may not be real."], "caution": "Some of these results are doubtful; see the notes after them.", "structure": {"cell": {"a": 5.135, "c": 18.719}, "sites": [["Nb", "3a", 0, 0, 0], ["Nb", "6c", 0, 0, 0.2179], ["Co", "9e", 0.5, 0, 0], ["Co", "18h", 0.1578, 0.8422, 0.5564]], "relaxed_in": "r²SCAN", "starting_structure": "a calculated one from the Open Quantum Materials Database"}, "values": {"magnetic_order": "ferromagnetic", "kind_of_order_is_decided_in_this_method": true, "net_moment_μB_per_formula_unit": 1.85, "magnetisation_T": 0.45, "site_moments_μB": {"Nb1": -0.35, "Nb2": -0.34, "Co1": 0.98, "Co2": 0.81}, "spin_polarisation_at_fermi_level_percent": -89, "list_of_orders": [{"order": "parallel spins", "energy_meV_per_magnetic_atom": 0}, {"order": "spins opposed in none of the Co1–Co2 pairs at 2.52 Å, all of the Co2–Co2 pairs at 2.54 Å and all of the Co1–Nb1 pairs at 2.57 Å", "energy_meV_per_magnetic_atom": 14.8}, {"order": "spins opposed in half of the Co1–Co2 pairs at 2.52 Å and half of the Co2–Co2 pairs at 2.54 Å (0.1 μB on Nb)", "energy_meV_per_magnetic_atom": 15.3}]}, "measured": ["Measured on Co3Nb (C15, Fd-3m): saturation moment per atom 0.128 μB."], "ground_state": {"method": "r²SCAN", "program": "dft", "energy_above_hull_meV_per_atom": 42}, "notes_on_the_results": {"notes": ["By their coarse meshes of k-points, the list's energies can be several meV off.", "The polarisation is averaged over about 0.1 eV, and is negative since it favours the minority spin.", "Another structure of this formula, one from the Materials Project in space group P6_3mc, lies 13 meV per atom below the crystal.", "The opposed moments on Nb are too small to count in the order's name, and over 0.5 μB they would make it ferrimagnetic.", "This is the lowest state found from 14 collinear starts. The list's distances and energies, per Co, are from rougher runs with fewer k-points, on the structure relaxed from parallel spins. With the two compared states relaxed and with the full k-points, the best other state lies 14.3 meV per Co higher. The list leaves out the state without moments, which lies at +48."]}}